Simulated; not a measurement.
{"formula": "U2Ru3Si5", "space_group": "C2/c", "property": "Bader charges", "method": {"name": "r²SCAN, with Bader's analysis of the density", "program": "our DFT code", "known_error": "In our tests on over 100 crystals, our DFT code's and VASP's mean charges of an element differed by 0.01 e in the median, and by about 0.3 e at most, in perchlorates, where our DFT code's match a calculation with all the electrons."}, "notes": ["Sites are numbered by element in the order of the structure's list, and are given only where an element's atoms differ by 0.05 e or more.", "A Bader charge is not an oxidation state: in a salt it's usually smaller, and in an alloy it also counts how the atoms share the space.", "Our own script averages the atoms' charges, and gives any maximum of the density on a bond between two like atoms of a non-metal or metalloid to those atoms.", "Electrons between the atoms, as in an electride, count as an atom's unless the density has a maximum there.", "The values leave out spin–orbit coupling.", "The remaining notes are on the crystal's structure and ground state.", "A partly filled 5f shell has several states in r²SCAN, and a calculation can end in one that is up to 0.1 eV per atom above the lowest, with another gap and another ranking of the magnetic orders. In our tests, r²SCAN's volumes for metals with moments on uranium ran from 4% too small to 7% too large.", "DFT can miss strong correlation in the 5f bands of uranium, so the real states at the Fermi level may be quite different.", "r²SCAN can give a metal moments that are too large, or that the real one lacks, and can choose the wrong order."], "caution": "The crystal's structure or ground state is in some doubt; see the notes after the results.", "values": {"mean_charges_e": {"U": 1.57, "Ru": -1.09, "Si": 0.03}, "charges_of_unlike_sites_e": {"Ru1": -0.9, "Ru2": -1.19, "Si1": 0.15, "Si2": -0.14, "Si3": 0.11, "Si4": 0.01}, "mean_basin_volumes_Å3": {"U": 19.6, "Ru": 18.3, "Si": 14.0}}, "structure": {"cell": {"a": 11.121, "b": 11.883, "c": 5.693, "beta": 119.15}, "sites": [["U", "8f", 0.2299, 0.1363, 0.2383], ["Ru", "4e", 0, 0.4998, 0.25], ["Ru", "8f", 0.0999, 0.145, 0.626], ["Si", "4e", 0, 0.0092, 0.25], ["Si", "4e", 0, 0.2831, 0.25], ["Si", "4e", 0, 0.7059, 0.25], ["Si", "8f", 0.1629, 0.4024, 0.1593]], "relaxed_in": "r²SCAN", "starting_structure": "a calculated one from the Materials Project"}, "ground_state": {"method": "r²SCAN", "program": "our DFT code", "energy_above_hull_meV_per_atom": 0, "magnetic_order": "antiferromagnetic"}, "notes_on_the_results": {"notes": ["The remaining notes are on the crystal's structure and ground state.", "The ground state's moments on uranium are the spins alone, without the orbital moments that spin–orbit coupling brings. The real moments on uranium, and their order, may be quite different, and in many such metals they vanish."]}, "run_times": {"this_property": ["Our DFT code, r²SCAN single point with Bader charges (20 atoms, 288 k-points, spin-polarised): 9.6 min on 16 vCPUs (AMD EPYC)."]}}